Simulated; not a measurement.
{"formula": "C4H9NO3", "space_group": "P2_12_12_1", "property": "orbital make-up of the electronic states", "method": {"name": "r²SCAN+rVV10, with Löwdin's projections of the states", "program": "our DFT code", "known_error": "In our tests on 61 crystals, our DFT code and VASP agreed within 0.05 eV on a centre and 1 point on a share nine times in ten, but another choice of orbitals often changes a share by 10 to 60% of itself, and typically moves a centre by 0.1 eV, or by 0.3 for an early metal's d and 0.7 for a metal's p."}, "notes": ["Our DFT code projects the states on free atoms' orbitals, made orthogonal by Löwdin's method, and our own script averages over energy, so counts and shares are approximate.", "A shell's centre is the mean energy of the middle 80% of its filled states, over all its element's atoms, and its marks are the means around their 10% and 90% points. Its count includes its share of the bonds, so a formally empty shell has one too.", "What a shell has below the lowest energy that is counted, as in the 2s bands of N, O and F, is left out, so its count can be short.", "Energies are from the valence-band top, and states are counted down to −12 eV. A shell may have gaps between its marks, so its centre is a mean and needn't be a level. Weight in a distant band can pull a mark far out, and the centre too.", "The shares of the highest filled and the lowest empty state are means over any states that are degenerate with them. Those within 0.3 eV can differ, since a flatter band nearby can outweigh that state.", "The rest of the states lies in shells that aren't named, such as most elements' outer s, or in no orbital, as between the atoms.", "The remaining notes are on the crystal's structure and ground state.", "In a crystal of molecules, the gap in r²SCAN+rVV10 was typically 35 to 45% narrower than by G₀W₀ in our tests."], "structure": {"cell": {"a": 5.376, "b": 9.114, "c": 11.298}, "sites": [["C", "4a", 0.1175, 0.1371, 0.2499], ["C", "4a", 0.1318, 0.5494, 0.4874], ["C", "4a", 0.1628, 0.6266, 0.2703], ["C", "4a", 0.2267, 0.6619, 0.3991], ["H", "4a", 0.0168, 0.2641, 0.7097], ["H", "4a", 0.0691, 0.0322, 0.0225], ["H", "4a", 0.0705, 0.3329, 0.9063], ["H", "4a", 0.1518, 0.7705, 0.421], ["H", "4a", 0.1649, 0.5898, 0.5771], ["H", "4a", 0.2181, 0.3641, 0.4034], ["H", "4a", 0.2252, 0.8386, 0.2043], ["H", "4a", 0.2297, 0.3003, 0.6048], ["H", "4a", 0.2277, 0.5169, 0.2478], ["O", "4a", 0.2018, 0.2632, 0.276], ["O", "4a", 0.2481, 0.026, 0.2342], ["O", "4a", 0.2615, 0.413, 0.478], ["N", "4a", 0.208, 0.2673, 0.6921]], "relaxed_in": "r²SCAN+rVV10", "starting_structure": "a measured one from the Crystallography Open Database"}, "values": {"filled_shells": {"C 2p": {"electrons_per_atom": 2.6, "centre_eV": -4.95, "lower_mark_eV": -8.7, "upper_mark_eV": -1.9}, "H 1s": {"electrons_per_atom": 0.6, "centre_eV": -5.57, "lower_mark_eV": -9.7, "upper_mark_eV": -2.0}, "O 2p": {"electrons_per_atom": 4.8, "centre_eV": -2.81, "lower_mark_eV": -7.2, "upper_mark_eV": -0.3}, "N 2p": {"electrons_per_atom": 4.0, "centre_eV": -6.67, "lower_mark_eV": -8.8, "upper_mark_eV": -3.1}}, "shares_within_0.3_eV_of_the_valence_band_top_percent": {"O 2p": 81, "C 2p": 10, "N 2p": 4, "H 1s": 3, "the rest": 3}, "shares_within_0.3_eV_of_the_conduction_band_bottom_percent": {"C 2p": 49, "O 2p": 32, "H 1s": 7, "N 2p": 1, "the rest": 11}, "shares_of_the_highest_filled_state_percent": {"O 2p": 79, "C 2p": 11, "N 2p": 4, "H 1s": 3, "the rest": 3}, "shares_of_the_lowest_empty_state_percent": {"C 2p": 48, "O 2p": 30, "H 1s": 8, "N 2p": 1, "the rest": 13}}, "ground_state": {"method": "r²SCAN+rVV10", "program": "our DFT code", "energy_above_hull_meV_per_atom": 117, "magnetic_order": "none"}, "run_times": {"this_property": ["Our DFT code, r²SCAN+rVV10 single point with density of states (68 atoms, 45 k-points, 330-point k-mesh for the density of states): 2.4 min on 16 vCPUs (Intel Xeon)."]}}